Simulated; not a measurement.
{"material": "Pnma IrGe(011) on P4/mmm TiAl(101)", "family": "joints between two conductors", "design": {"substrate": "TiAl", "film": "IrGe", "fit": 1}, "method": "One abrupt interface between two stoichiometric slabs in vacuum, at 0 K, with the film strained to the substrate. Indices are on the axes of each space group's standard setting. Each crystal was relaxed beforehand in r²SCAN+rVV10 in VASP. The learned potential PET-MAD ranked its faces and endings, and with D3 chose the arrangement, and but for magnetic metals and some other magnets set the film's thinning and inner displacements and each slab's far face, which DFT holds as they are. r²SCAN+rVV10 in our DFT code (PAW, 480 eV, dipole correction) relaxed up to 6 Å on each side of the interface, and the same atoms of each slab alone, for up to three pairs of endings. The values are those of the pair with the highest work of separation less the cost of its two cuts, which is the potential's less what the bare slabs gain in DFT.", "check_against_measurements": {"summary": "The works were compared with published values for 30 pairs. The 6 pairs of solid elements, whose values rest on estimated surface energies, were 0.27 J/m² off (root mean square), but the 24 of a metal on a carbide, nitride or boride, mostly measured as liquid drops and then raised by 28% (the median by which the solid metals' calculated surface energies exceed their liquids' measured surface tensions), were 1.3 J/m² too high on average, and their differences hardly beat predicting none (1.15 against 1.26 J/m²). The work functions of 41 faces, nearly all of elements, were 0.31 eV off, and 0.11 eV too low on average. Works between other compounds, and the distance, are unchecked. About a fifth of the library was added after this comparison: most of its magnets, ordered alloys and semimetals, every crystal of over 24 atoms, and those with Pr, Nd or a noble gas.", "properties": {"work of separation": {"bar": "missed, with an error in a change of 1.18 J/m², against a bar of 0.45 and 1.44 for predicting no change", "least_change_taken_as_resolved": "1.45 J/m²"}, "contact potential": {"bar": "missed, with an error in a change of 0.41 eV, against a bar of 0.30 and 0.82 for predicting no change", "least_change_taken_as_resolved": "0.45 eV"}}}, "warnings": ["Nothing tests how far the two crystals would react in time, or whether this interface could be grown. Other faces, endings or oxygen contents can give very different values."], "substrate": {"formula": "TiAl", "space_group": "P4/mmm", "lattice_lengths_A": [2.806, 2.806, 4.061], "face": "(101)", "cells_in_the_ending": 1, "outer_planes_before_relaxing": "TiAl, TiAl at 2.3 Å", "on_the_relaxed_bare_face": "each element's outermost atom lies at a depth of 0.0 Å for Al and 0.1 Å for Ti", "bare_work_function_eV": 4.39}, "film": {"formula": "IrGe", "space_group": "Pnma", "lattice_lengths_A": [5.56, 3.551, 6.255], "face": "(011)", "cells_in_the_ending": 1, "outer_planes_before_relaxing": "Ge₂, Ir₄ at 1.0 Å, Ge₂ at 2.0 Å", "on_the_relaxed_bare_face": "each element's outermost atom lies at a depth of 0.0 Å for Ge and 0.6 Å for Ir", "note": "The lattice lengths are the unstrained crystal's, and the bare levels the strained film's.", "bare_work_function_eV": 4.83}, "fit": "2 cells of IrGe(011) on 6 of TiAl(101), with [100] along [010], in 83.1 Å² and 124 atoms; the film is strained by +2.9% and +0.9% in the plane and −1.5% along its normal", "values": {"work_of_separation_J_per_m2": 3.37, "shortest_distance_across_A": 2.41, "contact_potential_eV": 0.44}, "standard_errors": {}, "definitions": {"work_of_separation_J_per_m2": "The energy to part the interface into two relaxed slabs, with the film still strained.", "shortest_distance_across_A": "The shortest distance between an atom of the substrate and one of the film.", "contact_potential_eV": "The film's work function less the substrate's, on the bare faces that join."}, "search": ["the learned potential PET-MAD, with D3's dispersion, relaxed 32 placings, and has a work of separation of 3.40 J/m² for this one", "TiAl ends, before relaxing and in one cell of its face, in TiAl, TiAl at 2.3 Å", "IrGe ends, before relaxing and in one cell of its face, in Ge₂, Ir₄ at 1.0 Å, Ge₂ at 2.0 Å", "TiAl's (101) is (111) on the fcc-like axes that are often used for it"], "other_endings": [], "bonding": "shortest distance across 2.41 Å (Ge–Ti, the film's atom first); contacts within 1.17 times their covalent radii and 0.7 Å of both atoms' shortest: Ge–Ti 8.4 per nm² at 2.41–3.23 Å, Ge–Al 6.0 per nm² at 2.41–2.72 Å, Ir–Al 7.2 per nm² at 2.55–2.92 Å, Ir–Ti 13.2 per nm² at 2.64–3.16 Å", "structure": {"cell_A": [[5.612, 0.0, 0.0], [0.0, 14.809, 0.0], [0.0, 0.0, 35.84]], "symbols": "Ti Al Ti Al Ti Al Ti Al Ti Al Ti Al Ti Al Ti Al Ti Al Ti Al Ti Al Ti Al Ti Al Ti Al Ti Al Ti Al Ti Al Ti Al Ti Al Ti Al Ti Al Ti Al Ti Al Ti Al Ti Al Ti Al Ti Al Ti Al Ti Al Ti Al Ge Ge Ir Ir Ir Ir Ge Ge Ge Ge Ir Ir Ir Ir Ge Ge Ge Ge Ir Ir Ir Ir Ge Ge Ge Ge Ir Ir Ir Ir Ge Ge Ge Ge Ir Ir Ir Ir Ge Ge Ge Ge Ir Ir Ir Ir Ge Ge Ge Ge Ir Ir Ir Ir Ge Ge Ge Ge Ir Ir Ir Ir Ge Ge", "substrate_atoms": 60, "positions_from_the_learned_potential_A": [[5.61, 3.51, 7.2], [1.4, 1.05, 7.08], [5.61, 0.16, 9.48], [1.4, 2.63, 9.46], [0.0, 1.75, 11.77], [1.4, 4.21, 11.77], [0.01, 3.36, 14.12], [1.4, 0.87, 14.06], [0.08, 0.03, 16.54], [1.41, 2.48, 16.32], [5.61, 8.44, 7.2], [1.4, 5.99, 7.08], [5.61, 5.09, 9.48], [1.4, 7.56, 9.46], [0.0, 6.68, 11.77], [1.4, 9.15, 11.77], [5.58, 8.31, 14.09], [1.32, 5.8, 14.04], [5.5, 4.9, 16.62], [1.27, 7.35, 16.29], [5.61, 13.38, 7.2], [1.4, 10.92, 7.08], [5.61, 10.03, 9.48], [1.4, 12.5, 9.46], [0.0, 11.62, 11.77], [1.4, 14.09, 11.77], [0.05, 13.26, 14.07], [1.38, 10.73, 14.1], [0.01, 9.9, 16.54], [1.37, 12.33, 16.45], [2.8, 3.51, 7.2], [4.21, 1.05, 7.08], [2.81, 0.16, 9.48], [4.21, 2.63, 9.46], [2.81, 1.75, 11.77], [4.21, 4.21, 11.77], [2.82, 3.3, 14.05], [4.27, 0.87, 14.07], [2.84, 14.68, 16.13], [4.19, 2.44, 16.38], [2.8, 8.44, 7.2], [4.21, 5.99, 7.08], [2.81, 5.09, 9.48], [4.21, 7.56, 9.46], [2.81, 6.68, 11.77], [4.21, 9.15, 11.77], [2.77, 8.23, 14.05], [4.21, 5.8, 14.08], [2.62, 4.97, 16.16], [4.17, 7.42, 16.29], [2.8, 13.38, 7.2], [4.21, 10.92, 7.08], [2.81, 10.03, 9.48], [4.21, 12.5, 9.46], [2.81, 11.62, 11.77], [4.21, 14.09, 11.77], [2.82, 13.16, 14.0], [4.23, 10.72, 14.05], [2.85, 9.95, 16.3], [4.34, 12.4, 16.12], [0.46, 6.16, 28.76], [5.37, 2.46, 28.76], [1.53, 4.06, 28.06], [4.3, 0.34, 28.05], [1.46, 0.85, 27.9], [4.36, 4.56, 27.9], [2.62, 6.15, 27.1], [3.19, 2.44, 27.11], [0.37, 4.4, 25.94], [5.46, 0.69, 25.94], [1.49, 2.34, 25.1], [4.33, 6.04, 25.1], [1.53, 13.84, 24.87], [4.29, 2.73, 24.88], [2.6, 4.37, 24.02], [3.22, 0.67, 24.02], [0.42, 2.62, 22.92], [5.41, 6.34, 22.92], [1.48, 0.52, 22.08], [4.36, 4.25, 22.12], [1.56, 4.69, 21.77], [4.28, 0.98, 21.81], [2.63, 2.59, 21.0], [3.2, 6.33, 20.98], [0.38, 0.74, 19.91], [5.47, 4.58, 19.95], [1.49, 6.1, 18.64], [4.37, 2.31, 19.0], [1.48, 3.14, 18.8], [4.31, 14.02, 18.6], [2.46, 0.97, 18.27], [3.45, 4.45, 18.36], [0.46, 13.57, 28.76], [5.37, 9.86, 28.76], [1.53, 11.46, 28.06], [4.3, 7.75, 28.05], [1.46, 8.26, 27.9], [4.36, 11.96, 27.9], [2.62, 13.55, 27.1], [3.19, 9.85, 27.11], [0.37, 11.8, 25.94], [5.46, 8.1, 25.94], [1.49, 9.74, 25.1], [4.33, 13.44, 25.1], [1.53, 6.44, 24.87], [4.29, 10.14, 24.88], [2.6, 11.78, 24.02], [3.22, 8.08, 24.02], [0.4, 10.04, 22.92], [5.4, 13.71, 22.91], [1.49, 7.94, 22.08], [4.34, 11.64, 22.05], [1.53, 12.09, 21.74], [4.3, 8.38, 21.81], [2.6, 9.99, 21.05], [3.19, 13.73, 20.94], [0.42, 8.19, 19.89], [5.41, 12.01, 19.87], [1.49, 13.56, 18.78], [4.3, 9.77, 19.05], [1.41, 10.46, 18.78], [4.37, 6.65, 18.77], [2.53, 8.27, 18.26], [3.32, 11.84, 18.23]], "relaxed_positions_A": [[5.61, 3.51, 7.2], [1.4, 1.05, 7.08], [5.61, 0.16, 9.48], [1.4, 2.63, 9.46], [0.0, 1.75, 11.77], [1.4, 4.21, 11.77], [0.03, 3.36, 14.17], [1.4, 0.88, 14.07], [0.11, 0.02, 16.58], [1.41, 2.49, 16.35], [5.61, 8.44, 7.2], [1.4, 5.99, 7.08], [5.61, 5.09, 9.48], [1.4, 7.56, 9.46], [0.0, 6.68, 11.77], [1.4, 9.15, 11.77], [5.59, 8.31, 14.1], [1.34, 5.8, 14.04], [5.48, 4.9, 16.75], [1.28, 7.36, 16.31], [5.61, 13.38, 7.2], [1.4, 10.92, 7.08], [5.61, 10.03, 9.48], [1.4, 12.5, 9.46], [0.0, 11.62, 11.77], [1.4, 14.09, 11.77], [0.03, 13.26, 14.1], [1.39, 10.73, 14.12], [-0.0, 9.91, 16.58], [1.38, 12.34, 16.43], [2.8, 3.51, 7.2], [4.21, 1.05, 7.08], [2.81, 0.16, 9.48], [4.21, 2.63, 9.46], [2.81, 1.75, 11.77], [4.21, 4.21, 11.77], [2.83, 3.28, 14.07], [4.27, 0.87, 14.09], [2.86, 14.71, 16.15], [4.19, 2.45, 16.42], [2.8, 8.44, 7.2], [4.21, 5.99, 7.08], [2.81, 5.09, 9.48], [4.21, 7.56, 9.46], [2.81, 6.68, 11.77], [4.21, 9.15, 11.77], [2.78, 8.21, 14.08], [4.23, 5.8, 14.1], [2.64, 4.98, 16.19], [4.19, 7.41, 16.32], [2.8, 13.38, 7.2], [4.21, 10.92, 7.08], [2.81, 10.03, 9.48], [4.21, 12.5, 9.46], [2.81, 11.62, 11.77], [4.21, 14.09, 11.77], [2.81, 13.17, 14.0], [4.23, 10.72, 14.08], [2.83, 9.94, 16.36], [4.31, 12.41, 16.16], [0.46, 6.16, 28.77], [5.36, 2.46, 28.77], [1.52, 4.06, 28.07], [4.29, 0.35, 28.06], [1.45, 0.86, 27.91], [4.36, 4.56, 27.91], [2.62, 6.15, 27.11], [3.19, 2.45, 27.12], [0.36, 4.4, 25.95], [5.45, 0.69, 25.95], [1.49, 2.34, 25.11], [4.33, 6.04, 25.11], [1.53, 13.85, 24.88], [4.28, 2.74, 24.89], [2.6, 4.38, 24.03], [3.22, 0.67, 24.03], [0.41, 2.6, 22.94], [5.4, 6.33, 22.94], [1.48, 0.5, 22.07], [4.34, 4.23, 22.13], [1.55, 4.7, 21.8], [4.29, 0.99, 21.83], [2.61, 2.59, 21.04], [3.2, 6.32, 21.01], [0.35, 0.72, 19.91], [5.46, 4.57, 19.96], [1.49, 6.08, 18.63], [4.35, 2.3, 19.02], [1.47, 3.12, 18.82], [4.24, 14.01, 18.6], [2.42, 0.94, 18.3], [3.43, 4.44, 18.41], [0.46, 13.57, 28.77], [5.36, 9.87, 28.77], [1.52, 11.47, 28.07], [4.29, 7.75, 28.06], [1.45, 8.26, 27.91], [4.36, 11.97, 27.91], [2.62, 13.56, 27.11], [3.19, 9.85, 27.12], [0.36, 11.81, 25.95], [5.45, 8.1, 25.95], [1.49, 9.75, 25.11], [4.33, 13.45, 25.11], [1.53, 6.44, 24.88], [4.28, 10.14, 24.89], [2.6, 11.78, 24.03], [3.22, 8.08, 24.03], [0.4, 10.04, 22.93], [5.4, 13.72, 22.93], [1.49, 7.92, 22.11], [4.32, 11.65, 22.09], [1.51, 12.09, 21.75], [4.31, 8.38, 21.81], [2.6, 9.99, 21.08], [3.21, 13.72, 20.97], [0.42, 8.17, 19.91], [5.36, 11.98, 19.89], [1.41, 13.52, 18.76], [4.32, 9.75, 19.0], [1.41, 10.42, 18.87], [4.38, 6.64, 18.78], [2.52, 8.26, 18.3], [3.26, 11.83, 18.26]], "largest_force_eV_per_A": 0.028}, "run_times": ["structure search with the learned potential PET-MAD and D3 (124 atoms): 276 s on 16 vCPUs (AMD EPYC).", "r²SCAN+rVV10 relaxation of a slab in our DFT code, 3 runs (60 to 124 atoms): 48 to 301 s each on 16 vCPUs (AMD EPYC).", "r²SCAN+rVV10 single point of a slab in our DFT code, 3 runs (60 to 124 atoms): 40 to 143 s each on 16 vCPUs (AMD EPYC)."]}